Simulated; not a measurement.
{"formula": "CuTaSe3", "space_group": "Pnma", "property": "band gap under pressure", "method": {"name": "r²SCAN, from cells of slightly less and more volume with the shape and atoms relaxed, at 0 K", "program": "dft", "known_error": "In our tests of r²SCAN on nine mostly stiff crystals without moments, the gap's dE/d ln V was on average 1.0 eV from the measured one and its dE/dP 7 meV per GPa, though a soft crystal's error per GPa can be many times that."}, "notes": ["The slopes leave out spin–orbit coupling, which can change them.", "The remaining notes are on the crystal's structure and ground state.", "r²SCAN puts Cu's and Ag's filled d levels too high, so such a compound's gap is typically 0.6 to 1.1 eV too narrow, and can close."], "caution": "Some of these results are doubtful; see the notes after them.", "values": {"gap_slope_with_pressure_meV_per_GPa": -19.0, "gap_slope_with_log_volume_eV": 0.81, "least_direct_gap_slope_with_log_volume_eV": 0.79, "hydrostatic_bulk_modulus_GPa": 42.9}, "structure": {"cell": {"a": 9.983, "b": 3.644, "c": 12.354}, "sites": [["Cu", "4c", 0.2254, 0.25, 0.2188], ["Ta", "4c", 0.3919, 0.25, 0.8674], ["Se", "4c", 0.282, 0.25, 0.4045], ["Se", "4c", 0.4181, 0.25, 0.0984], ["Se", "4c", 0.4197, 0.25, 0.673]], "relaxed_in": "r²SCAN", "starting_structure": "a calculated one from the Alexandria database"}, "ground_state": {"method": "r²SCAN", "program": "dft", "energy_above_hull_meV_per_atom": 0, "band_gap_eV": 0.37, "band_gap_with_spin_orbit_eV": 0.34, "magnetic_order": "none"}, "notes_on_the_results": {"notes": ["With 1% less and more volume (steps of 0.01 in ln V), and the shape and atoms relaxed, the pressure changes by +0.44 and −0.41 GPa, which is a bulk modulus of 42.9 GPa. Each 1% of volume changes a by 0.34%, b by 0.19% and c by 0.48%.", "The r²SCAN gap changes by −8 meV when squeezed and by +8 meV when stretched, so dE/d ln V is 0.81 eV and dE/dP is −19.0 meV per GPa.", "The least direct gap changes by −8 meV when squeezed and by +8 meV when stretched, so its dE/d ln V is 0.79 eV and its dE/dP is −18.4 meV per GPa.", "A slope of under 1 eV in the volume is within the method's error, so even its sign is unsure."]}, "run_times": {"this_property": ["r²SCAN relaxation in a fixed cell, 6 runs (20 atoms, 80 k-points): from 16 s (1 step) to 68 s (5 steps) on 16 vCPUs (Intel Xeon), summing to 4.7 min.", "r²SCAN single point with band energies, 3 runs (20 atoms, 60 k-points, bands at 29 k-points): 14 to 21 s each on 16 vCPUs (Intel Xeon), summing to 55 s.", "Together these used 89 vCPU-minutes."]}}